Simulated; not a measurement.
{"material": "Pd(111) on CdF₂(111) (fluorite structure)", "family": "metal films on oxides and halides", "design": {"metal": "Pd(111)", "substrate": "CdF2(111)"}, "interface": "Pd(111) on CdF₂(111) (fluorite structure)", "metal_structure": "fcc", "model": "A clean film on a clean face, at 0 K. It is strained to a common cell with at least six of its atoms to a layer, and never to a smaller one or a multiple of that, even where the two lattices match, so it usually meets the face at many different sites. The work of adhesion is the work to part them, or twice the metal's surface energy if that is less. The contact angle follows from it by the Young–Dupré equation.", "method": "r²SCAN+rVV10 with PAW at 450 eV, in the DFT code. The learned potential PET-MAD searched for the face's reconstruction and the film's placing, and DFT relaxed the lowest that it found, with the ceramic's lower half held and the film's outer layers rigid. There is no dipole correction. Each material's crystal and surface energy, and an insulator's band edges, were calculated once beforehand, and aren't among this design's timed runs.", "check_against_measurements": {"summary": "The work of adhesion was compared with published wetting, mostly read at second hand (Harding 1970, Ogino 1973, Li 1992, Gladkikh 2015, and others). Nearly all is of liquid drops, whose works were divided by 0.78, the median ratio of the liquids' measured tensions to the calculated surface energies. On 46 pairs, changes were 0.73 J/m² off, against 0.84 for predicting none, but changes of substrate alone were no better than predicting none, and Fe, Co and Ni on silica came out about 1 J/m² too low. So the least change is supported only for a change of metal. A single contact angle, fitted to all pairs, does better, at 0.60. Pairs that reacted in the laboratory were left out, though some are allowed here, such as Ti on MgO. The angle was not scored, and the height and the barrier are unchecked. Three pairs that were found later, on Y₂O₃ and BaTiO₃, were missed by 0.4 to 0.6 J/m², and leave those figures nearly as they are. Only 16 of the listed crystals were compared, so the rest are unchecked, as are films of Sb, Bi and compounds.", "properties": {"work of adhesion": {"bar": "missed, with an error in a change of 0.73 J/m² where at most 0.45 was allowed, and 73% of signs right where 80% were needed", "least_change_taken_as_resolved": "0.8 J/m²"}}, "failed": {"a work of adhesion's change between two substrates": "an error in a change of 0.68 J/m², against a bar of 0.45 and 0.60 for predicting no change"}}, "work_of_adhesion_J_per_m2": 0.82, "work_to_part_J_per_m2": 0.82, "work_to_part_before_sides_relax_J_per_m2": 0.84, "work_to_part_by_PET_MAD_J_per_m2": 0.65, "given_back_as_sides_relax_J_per_m2": {"film": 0.0, "ceramic": 0.02}, "contact_angle_degrees": 125, "metal_surface_energy_J_per_m2": 1.89, "ceramic_surface_energy_mean_of_both_faces_J_per_m2": 0.61, "first_layer_above_highest_ceramic_atom_angstrom": 2.29, "first_layer_to_nearest_ceramic_atom": {"Pd–F": {"least_angstrom": 2.29, "mean_angstrom": 2.7, "film_atoms": 13, "film_atoms_near_the_least": 7, "near_means_within_angstrom": 0.35}, "Pd–Cd": {"least_angstrom": 3.06, "mean_angstrom": 3.33, "film_atoms": 13, "film_atoms_near_the_least": 9, "near_means_within_angstrom": 0.35}}, "in_the_top_angstrom_of_a_cell_of_the_bare_face": "1 F and 1 Cd", "area_angstrom2": 87.2, "film_principal_strains": [0.0115, 0.0115], "angle_as_laid_between_film_shortest_in_plane_bond_and_face_shortest_repeat_degrees": 5.2, "k_mesh": [3, 3, 1], "electron_barrier_with_HSE06_edges_eV": 1.11, "ceramic_HSE06_gap_on_its_mesh_eV": 5.28, "barrier_range_over_the_middle_atoms_eV": 0.17, "barrier_definition": "The bulk's HSE06 conduction edge, lined up on the electrostatic potential at the slab's middle atoms, less the slab's r²SCAN+rVV10 Fermi level. The range is the span of those atoms' line-ups. That span is between single sites of a thin, relaxed slab, and isn't the mean's error. In 173 test designs the innermost atoms alone moved the mean by at most about 0.25 eV.", "bulk_HSE06_and_r2SCAN_edges_seconds_on_16_CPUs": 9, "crystals": ["CdF₂ is indexed in Fm-3m, with a = 5.364 Å, as DFT relaxed it. It started from the Crystallography Open Database's entry 9009006, which PET-MAD relaxed first."], "structure_relaxed_by_PET_MAD": {"cell_angstrom": [[-1.897, 9.855, 0.0], [-7.586, -6.57, 0.0], [0.0, 0.0, 27.791]], "elements": ["F", "F", "F", "F", "F", "F", "F", "Cd", "Cd", "Cd", "Cd", "Cd", "Cd", "Cd", "F", "F", "F", "F", "F", "F", "F", "F", "F", "F", "F", "F", "F", "F", "Cd", "Cd", "Cd", "Cd", "Cd", "Cd", "Cd", "F", "F", "F", "F", "F", "F", "F", "F", "F", "F", "F", "F", "F", "F", "Cd", "Cd", "Cd", "Cd", "Cd", "Cd", "Cd", "F", "F", "F", "F", "F", "F", "F", "Pd", "Pd", "Pd", "Pd", "Pd", "Pd", "Pd", "Pd", "Pd", "Pd", "Pd", "Pd", "Pd", "Pd", "Pd", "Pd", "Pd", "Pd", "Pd", "Pd", "Pd", "Pd", "Pd", "Pd", "Pd", "Pd", "Pd", "Pd", "Pd", "Pd", "Pd", "Pd", "Pd", "Pd", "Pd", "Pd", "Pd", "Pd", "Pd", "Pd", "Pd", "Pd", "Pd", "Pd", "Pd", "Pd", "Pd", "Pd", "Pd", "Pd", "Pd", "Pd"], "positions_angstrom": [[-3.796, 2.188, 5.5], [-1.899, 5.473, 5.5], [-7.589, 2.188, 5.5], [-1.899, -1.097, 5.5], [-7.589, -4.382, 5.5], [-5.692, -1.097, 5.5], [-5.692, 5.473, 5.5], [-5.692, 1.092, 6.283], [-3.796, 4.377, 6.283], [-1.899, 7.662, 6.283], [-3.796, -2.193, 6.283], [-1.899, 1.092, 6.283], [-7.589, -2.193, 6.283], [-7.589, 4.377, 6.283], [-7.588, -0.002, 7.06], [-5.692, 3.282, 7.06], [-3.795, 6.568, 7.06], [-5.692, -3.288, 7.06], [-3.795, -0.002, 7.06], [-1.899, 3.282, 7.06], [-1.899, 9.853, 7.06], [-5.691, 1.094, 8.609], [-3.794, 4.379, 8.609], [-1.897, 7.664, 8.609], [-3.794, -2.191, 8.609], [-1.897, 1.094, 8.609], [-7.587, -2.191, 8.609], [-7.587, 4.379, 8.609], [-7.586, 0.0, 9.387], [-5.69, 3.285, 9.387], [-3.793, 6.57, 9.387], [-5.69, -3.285, 9.387], [-3.793, 0.0, 9.387], [-1.897, 3.285, 9.387], [0.0, 0.0, 9.387], [-3.797, 2.19, 10.233], [-1.901, 5.48, 10.217], [-7.584, 2.194, 10.23], [-1.896, -1.095, 10.235], [-7.589, -4.384, 10.216], [-5.685, -1.094, 10.21], [-5.688, 5.469, 10.229], [-7.58, -0.003, 11.777], [-5.69, 3.278, 11.815], [-3.803, 6.58, 11.801], [-5.696, -3.291, 11.775], [-3.782, -0.001, 11.798], [-1.897, 3.294, 11.781], [-1.899, 9.846, 11.797], [-3.791, 2.193, 12.524], [-1.902, 5.48, 12.492], [-7.585, 2.19, 12.518], [-1.895, -1.094, 12.535], [-7.591, -4.384, 12.489], [-5.687, -1.096, 12.477], [-5.69, 5.468, 12.514], [-5.696, 1.068, 13.362], [-3.778, 4.383, 13.377], [-1.867, 7.643, 13.347], [-3.834, -2.208, 13.347], [-1.895, 1.126, 13.35], [-7.584, -2.187, 13.308], [-7.597, 4.406, 13.364], [-11.376, 0.681, 15.617], [-12.539, 3.194, 15.612], [-14.13, 0.929, 15.567], [-15.761, -1.365, 15.566], [-9.781, 2.946, 15.619], [-13.713, 5.724, 15.631], [-15.313, 3.46, 15.564], [-16.928, 1.178, 15.562], [-10.949, 5.455, 15.575], [-12.985, -1.601, 15.622], [-16.489, 5.977, 15.621], [-10.521, 10.293, 15.58], [-12.116, 8.006, 15.578], [-9.931, 1.343, 17.85], [-11.093, 3.873, 17.848], [-12.702, 1.603, 17.843], [-14.309, -0.667, 17.824], [-15.907, -2.951, 17.847], [-12.252, 6.398, 17.838], [-13.871, 4.125, 17.845], [-15.473, 1.857, 17.78], [-9.483, 6.14, 17.791], [-13.43, 8.925, 17.849], [-15.036, 6.652, 17.861], [-16.647, 4.368, 17.829], [-10.663, 8.668, 17.8], [-8.471, 2.021, 20.044], [-9.638, 4.548, 20.044], [-11.243, 2.273, 20.044], [-12.848, -0.001, 20.044], [-14.452, -2.275, 20.044], [-10.805, 7.075, 20.044], [-12.41, 4.8, 20.044], [-14.015, 2.526, 20.044], [-15.62, 0.252, 20.044], [-11.972, 9.602, 20.044], [-13.577, 7.327, 20.044], [-15.182, 5.053, 20.044], [-16.787, 2.779, 20.044], [-11.389, 0.673, 22.291], [-12.556, 3.2, 22.291], [-14.161, 0.926, 22.291], [-15.765, -1.349, 22.291], [-9.784, 2.947, 22.291], [-13.723, 5.727, 22.291], [-15.328, 3.453, 22.291], [-16.932, 1.178, 22.291], [-10.951, 5.474, 22.291], [-12.993, -1.601, 22.291], [-16.495, 5.98, 22.291], [-10.513, 10.275, 22.291], [-12.118, 8.001, 22.291]]}, "structure_relaxed_by_DFT": {"cell_angstrom": [[-1.897, 9.855, 0.0], [-7.586, -6.57, 0.0], [0.0, 0.0, 27.791]], "elements": ["F", "F", "F", "F", "F", "F", "F", "Cd", "Cd", "Cd", "Cd", "Cd", "Cd", "Cd", "F", "F", "F", "F", "F", "F", "F", "F", "F", "F", "F", "F", "F", "F", "Cd", "Cd", "Cd", "Cd", "Cd", "Cd", "Cd", "F", "F", "F", "F", "F", "F", "F", "F", "F", "F", "F", "F", "F", "F", "Cd", "Cd", "Cd", "Cd", "Cd", "Cd", "Cd", "F", "F", "F", "F", "F", "F", "F", "Pd", "Pd", "Pd", "Pd", "Pd", "Pd", "Pd", "Pd", "Pd", "Pd", "Pd", "Pd", "Pd", "Pd", "Pd", "Pd", "Pd", "Pd", "Pd", "Pd", "Pd", "Pd", "Pd", "Pd", "Pd", "Pd", "Pd", "Pd", "Pd", "Pd", "Pd", "Pd", "Pd", "Pd", "Pd", "Pd", "Pd", "Pd", "Pd", "Pd", "Pd", "Pd", "Pd", "Pd", "Pd", "Pd", "Pd", "Pd", "Pd", "Pd", "Pd", "Pd"], "positions_angstrom": [[-3.796, 2.188, 5.5], [-1.899, 5.473, 5.5], [-7.589, 2.188, 5.5], [-1.899, -1.097, 5.5], [-7.589, -4.382, 5.5], [-5.692, -1.097, 5.5], [-5.692, 5.473, 5.5], [-5.692, 1.092, 6.283], [-3.796, 4.377, 6.283], [-1.899, 7.662, 6.283], [-3.796, -2.193, 6.283], [-1.899, 1.092, 6.283], [-7.589, -2.193, 6.283], [-7.589, 4.377, 6.283], [-7.588, -0.002, 7.06], [-5.692, 3.282, 7.06], [-3.795, 6.568, 7.06], [-5.692, -3.288, 7.06], [-3.795, -0.002, 7.06], [-1.899, 3.282, 7.06], [-1.899, 9.853, 7.06], [-5.691, 1.094, 8.609], [-3.794, 4.379, 8.609], [-1.897, 7.664, 8.609], [-3.794, -2.191, 8.609], [-1.897, 1.094, 8.609], [-7.587, -2.191, 8.609], [-7.587, 4.379, 8.609], [-7.586, 0.0, 9.387], [-5.69, 3.285, 9.387], [-3.793, 6.57, 9.387], [-5.69, -3.285, 9.387], [-3.793, 0.0, 9.387], [-1.897, 3.285, 9.387], [0.0, 0.0, 9.387], [-3.799, 2.193, 10.187], [-1.908, 5.478, 10.166], [-7.584, 2.192, 10.182], [-1.896, -1.096, 10.182], [-7.59, -4.388, 10.162], [-5.686, -1.093, 10.154], [-5.687, 5.465, 10.184], [-7.591, -0.012, 11.687], [-5.698, 3.274, 11.732], [-3.81, 6.588, 11.716], [-5.701, -3.286, 11.682], [-3.783, -0.004, 11.706], [-1.884, 3.293, 11.695], [-1.899, 9.842, 11.712], [-3.796, 2.188, 12.529], [-1.907, 5.479, 12.487], [-7.588, 2.191, 12.526], [-1.898, -1.095, 12.548], [-7.595, -4.388, 12.482], [-5.689, -1.099, 12.461], [-5.689, 5.465, 12.521], [-5.708, 1.038, 13.24], [-3.766, 4.383, 13.23], [-1.874, 7.639, 13.241], [-3.848, -2.198, 13.246], [-1.891, 1.111, 13.236], [-7.574, -2.187, 13.239], [-7.615, 4.419, 13.243], [-11.378, 0.673, 15.544], [-12.549, 3.197, 15.543], [-14.142, 0.918, 15.521], [-15.768, -1.355, 15.52], [-9.783, 2.952, 15.55], [-13.717, 5.731, 15.55], [-15.313, 3.456, 15.515], [-16.929, 1.182, 15.52], [-10.958, 5.475, 15.531], [-12.991, -1.603, 15.547], [-16.487, 5.981, 15.545], [-10.505, 10.292, 15.53], [-12.113, 8.011, 15.526], [-9.924, 1.348, 17.78], [-11.093, 3.876, 17.78], [-12.697, 1.6, 17.776], [-14.306, -0.668, 17.766], [-15.906, -2.946, 17.778], [-12.254, 6.403, 17.775], [-13.866, 4.125, 17.776], [-15.469, 1.855, 17.737], [-9.484, 6.148, 17.75], [-13.425, 8.928, 17.78], [-15.032, 6.655, 17.786], [-16.637, 4.375, 17.768], [-10.654, 8.675, 17.754], [-8.467, 2.021, 19.975], [-9.635, 4.548, 19.975], [-11.239, 2.273, 19.975], [-12.844, -0.001, 19.975], [-14.449, -2.275, 19.975], [-10.802, 7.075, 19.975], [-12.406, 4.8, 19.975], [-14.011, 2.526, 19.975], [-15.616, 0.252, 19.975], [-11.969, 9.602, 19.975], [-13.574, 7.327, 19.975], [-15.178, 5.053, 19.975], [-16.783, 2.779, 19.975], [-11.385, 0.673, 22.222], [-12.552, 3.2, 22.222], [-14.157, 0.926, 22.222], [-15.762, -1.349, 22.222], [-9.78, 2.947, 22.222], [-13.72, 5.727, 22.222], [-15.324, 3.453, 22.222], [-16.929, 1.178, 22.222], [-10.948, 5.474, 22.222], [-12.99, -1.601, 22.222], [-16.492, 5.98, 22.222], [-10.51, 10.275, 22.222], [-12.115, 8.001, 22.222]]}, "run_times": ["search of a film's placings with PET-MAD (115 atoms): 45 s on 16 vCPUs (AMD EPYC).", "r²SCAN+rVV10 relaxation of a slab, 5 runs (52 to 115 atoms): 51 to 232 s each on 16 vCPUs (AMD EPYC, Intel Xeon).", "r²SCAN+rVV10 levels of a slab (115 atoms): 118 s on 16 vCPUs (AMD EPYC)."]}